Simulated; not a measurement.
{"formula": "YPdSi", "space_group": "Pmmn", "property": "surface energy and work function", "of": {"face": "(0 1 0)", "termination": "half a plane of Y, with Pd at 1.35 Å, Si at 1.48 Å, Pd at 2.02 Å, Si at 2.23 Å, 2 Y at 3.53 Å, Si at 4.82 Å, Pd at 5.04 Å, Si at 5.58 Å, Pd at 5.70 Å and 2 Y at 7.03 Å beneath it as cut"}, "method": {"name": "r²SCAN on a slab", "program": "dft", "known_error": "In our r²SCAN tests, work functions were 0.2 eV too low on average and up to 0.7 (37 faces of 16 crystals), and five elements' mean surface energies within 21% of measurement; compounds' are untested."}, "notes": ["The surface stress is rough: in our test on one face of a metal, it went from 0.8 to 1.9 N/m with the mesh and the thickness.", "The cut leaves half of one plane on each side, and a face that ends in a whole plane can have very different values.", "The cut breaks 18.7 Y–Pd (2.90 to 2.96 Å), 18.7 Y–Si (3.17 to 3.20 Å), 6.2 Pd–Si (2.78 Å) and 6.2 Y–Y (3.53 Å) bonds per nm², for the two new faces together.", "The slab is bare and stoichiometric. A learned potential (PET-OMat) chose its cut and starting positions, from which r²SCAN relaxed it. A reconstruction may have been missed, and no other thickness was tried."], "structure": {"origin_choice": 2, "cell": {"a": 4.322, "b": 13.996, "c": 7.437}, "sites": [["Y", "2a", 0.25, 0.25, 0.1995], ["Y", "2b", 0.25, 0.75, 0.2081], ["Y", "4e", 0.25, 0.002, 0.2891], ["Pd", "4e", 0.25, 0.1419, 0.5762], ["Pd", "4e", 0.25, 0.5947, 0.9186], ["Si", "4e", 0.25, 0.1036, 0.9077], ["Si", "4e", 0.25, 0.6576, 0.5904]], "relaxed_in": "r²SCAN", "starting_structure": "a calculated one from the Materials Project", "slab": {"atoms": 24, "thickness_A": 14.0, "surface_cell": {"a": 4.32, "b": 7.44, "gamma": 90.0}}}, "values": {"surface_energy_J_per_m2": 1.56, "work_function_eV": 2.27, "tensile_surface_stress_averaged_over_directions_N_per_m": 1.2, "outer_atoms_move_out_from_slab_middle_A": {"Y": -0.27}}, "ground_state": {"method": "r²SCAN", "program": "dft", "energy_above_hull_meV_per_atom": 0, "magnetic_order": "none"}, "notes_on_the_results": {"notes": ["Another cut of this face gives 1.69 J/m², as the mean of its two sides."]}, "run_times": {"this_property": ["The learned potential PET-OMat, first guess at the structure, which DFT may not use (24 atoms): 10 s on 4 vCPUs (AMD EPYC).", "The learned potential PET-OMat, screening and relaxations of candidate slabs, 4 runs: from 50 s (at most 112 atoms, 1 face) to 4.8 min (at most 112 atoms, 12 faces) on 16 vCPUs (AMD EPYC), summing to 9.2 min.", "r²SCAN relaxation in a fixed cell, 5 runs (cell with vacuum): from 27 s (24 atoms, 45 k-points, 5 steps) to 94 s (72 atoms, 18 k-points, 6 steps) on 16 vCPUs (AMD EPYC), summing to 4.5 min.", "r²SCAN single point, 8 runs: from 26 s (24 atoms, 104 k-points, cell with vacuum) to 82 s (72 atoms, 39 k-points, cell with vacuum) on 16 vCPUs (AMD EPYC), summing to 6.6 min.", "Together these used 5.4 vCPU-hours.", "These runs were for 5 cuts of its faces together."]}}